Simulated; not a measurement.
{"formula": "Ag2HgIBr3", "space_group": "Cm", "property": "band gap", "method": {"name": "HSE06, without phonons or spin–orbit coupling, but for the values that name the coupling", "program": "dft", "known_error": "In our tests on 80 compounds of Cu or Ag, HSE06 missed the measured gap by 0.35 eV on average, and was usually too narrow."}, "notes": ["HSE06's band edges were sought on its k-mesh, at points where the ground state's bands lie at or near their edges, and where its own levels pointed to a narrower gap. So a place that symmetry doesn't fix is usually taken from those bands, and is only rough.", "The change that spin–orbit coupling makes to the gap is from HSE06 made self-consistent with it.", "Coordinates of k are in the reciprocal axes of the conventional cell."], "caution": "The crystal's structure or ground state is in some doubt; see the notes after the results.", "structure": {"cell": {"a": 14.117, "b": 4.303, "c": 7.018, "beta": 112.31}, "sites": [["Ag", "2a", 0, 0, 0], ["Ag", "2a", 0.2569, 0, 0.2447], ["Hg", "2a", 0.5274, 0, 0.547], ["I", "2a", 0.3798, 0, 0.7092], ["Br", "2a", 0.1455, 0, 0.8212], ["Br", "2a", 0.6262, 0, 0.3016], ["Br", "2a", 0.882, 0, 0.2272]], "relaxed_in": "r²SCAN+rVV10", "starting_structure": "a calculated one from the Open Quantum Materials Database"}, "values": {"band_gap_eV": 1.77, "gap_type": "indirect", "valence_top_at": "near k = (0.37, 0.12, 0.02)", "conduction_bottom_at": "Γ", "least_direct_gap_eV": 1.84, "least_direct_gap_at": "Γ", "band_gap_with_spin_orbit_eV": 1.73, "gap_type_with_spin_orbit": "direct, or nearly so", "least_direct_gap_with_spin_orbit_eV": 1.73}, "ground_state": {"method": "r²SCAN+rVV10", "program": "dft", "energy_above_hull_meV_per_atom": 21, "band_gap_eV": 1.05, "band_gap_with_spin_orbit_eV": 1.03, "magnetic_order": "none"}, "notes_on_the_results": {"notes": ["At their nearest, the two edges' k-points lie 0.25 Å⁻¹ apart.", "The remaining notes are on the crystal's structure and ground state.", "The crystal's relaxation moved far from the starting structure.", "The crystal's relaxation began in space group P1 with 7 atoms in the primitive cell, and ended within 0.03 Å of the higher symmetry of space group Cm."]}, "run_times": {"this_property": ["HSE06 single point with band energies, 2 runs (7 atoms): 16 s (24 k-points, bands at 1 k-point) and 50 s (96 k-points, bands at 3 k-points) on 16 vCPUs (Intel Xeon).", "HSE06+SOC single point with band energies (7 atoms, 24 k-points, bands at 1 k-point): 2.0 min on 16 vCPUs (Intel Xeon).", "Together these used 50 vCPU-minutes."]}}